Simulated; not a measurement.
{"formula": "AgMg2AlS4", "space_group": "I-42m", "property": "phonon spectrum", "method": {"name": "harmonic phonons by finite displacements in r²SCAN", "program": "The DFT code for the forces and phonopy 4.13 for the interpolation, with our own scripts for the force constants and sums", "known_error": "In our tests of r²SCAN on insulators without moments, the highest optical frequency at Γ, without any longitudinal shift, was typically 1.3% from the measured one (91 crystals) and the entropy at 298 K 1.2% (62), with nine in ten within about 6 and 4%, but one soft polar mode was 30% too low."}, "notes": ["The force constants are from frozen waves at 4 distinct wavevectors, on a superlattice that is at least 11 Å across.", "The LO–TO splitting is from Born charges and ε∞ found by perturbation theory with r²SCAN.", "The optical frequencies at Γ are without the shift of the longitudinal modes.", "The sums over the modes are given whether or not the crystal survives to each temperature, and leave out anharmonicity and thermal expansion.", "An instability between the calculated wavevectors could be missed, as could a weak one to a uniform strain.", "The Debye temperature is that of a Debye spectrum with the same mean frequency, and can lie far from the usual one, which rests on the sound waves.", "The dispersion's lines are in the reciprocal axes of the conventional cell, and run from Γ up to the wave that doubles the primitive cell. A point with * is interpolated, which is least sure for the lowest branches, and can make a real mode imaginary. At ζ = 0 the longitudinal modes have their shift for that direction.", "Wavevectors q are in the reciprocal axes of the conventional cell.", "The remaining notes are on the crystal's structure and ground state.", "r²SCAN puts Cu's and Ag's filled d levels too high, so such a compound's gap is typically 0.6 to 1.1 eV too narrow, and can close."], "structure": {"cell": {"a": 5.718, "c": 10.754}, "sites": [["Ag", "2a", 0, 0, 0], ["Mg", "4d", 0, 0.5, 0.25], ["Al", "2b", 0, 0, 0.5], ["S", "8i", 0.2264, 0.2264, 0.3772]], "relaxed_in": "r²SCAN", "starting_structure": "a calculated one, made by putting other elements into a structure from the Materials Project or the Crystallography Open Database and relaxing it with the learned potential PET-OMat"}, "values": {"has_imaginary_modes": false, "highest_frequency_cm-1": 478, "optical_frequencies_at_gamma_cm-1": [64, 64, 67, 146, 177, 177, 193, 193, 237, 253, 270, 323, 326, 326, 345, 349, 349, 351, 430, 430, 436], "highest_longitudinal_frequency_at_gamma_cm-1": 478, "frequencies_at_zone_boundary_cm-1": {"q = (1/2, 0, 1/2)": [44, 55, 61, 86, 108, 120, 145, 161, 173, 180, 187, 226, 249, 252, 306, 319, 338, 338, 346, 367, 386, 434, 442, 464], "q = (1/2, 1/2, 0)": [47, 48, 49, 81, 84, 104, 120, 156, 175, 187, 199, 233, 245, 289, 295, 330, 332, 340, 349, 355, 382, 440, 441, 451], "q = (0, 0, 1)": [47, 47, 52, 97, 97, 112, 138, 138, 175, 183, 194, 194, 235, 296, 309, 330, 332, 332, 356, 356, 410, 438, 438, 467]}, "dispersion_cm-1": {"(ζ, 0, 0)": {"ζ = 0": [0, 0, 0, 64, 64, 67, 146, 177, 178, 193, 199, 237, 253, 270, 323, 326, 326, 345, 349, 351, 372, 430, 436, 478], "ζ = 1/4*": [34, 41, 55, 71, 84, 90, 136, 166, 176, 180, 199, 242, 249, 267, 313, 319, 331, 345, 346, 358, 378, 434, 436, 474], "ζ = 1/2*": [42, 58, 59, 94, 114, 114, 133, 161, 167, 175, 197, 232, 243, 255, 302, 319, 339, 344, 346, 366, 383, 435, 444, 462], "ζ = 3/4*": [46, 53, 56, 98, 108, 113, 136, 142, 183, 189, 194, 198, 243, 266, 304, 326, 336, 344, 353, 363, 396, 437, 448, 458], "ζ = 1": [47, 47, 52, 97, 97, 112, 138, 138, 175, 183, 194, 194, 235, 296, 309, 330, 332, 332, 356, 356, 410, 438, 438, 467]}, "(ζ, ζ, 0)": {"ζ = 0": [0, 0, 0, 64, 64, 67, 146, 177, 178, 193, 199, 237, 253, 270, 323, 326, 326, 345, 349, 351, 372, 430, 436, 478], "ζ = 1/8*": [26, 32, 47, 65, 73, 81, 139, 173, 177, 189, 191, 243, 251, 270, 320, 324, 324, 348, 349, 353, 375, 432, 436, 475], "ζ = 1/4*": [42, 46, 59, 69, 97, 125, 126, 148, 169, 182, 188, 245, 250, 274, 309, 323, 324, 346, 352, 356, 378, 436, 437, 466], "ζ = 3/8*": [47, 48, 54, 76, 106, 113, 116, 156, 167, 188, 188, 237, 250, 283, 299, 327, 328, 343, 350, 357, 380, 439, 440, 455], "ζ = 1/2": [47, 48, 49, 81, 84, 104, 120, 156, 175, 187, 199, 233, 245, 289, 295, 330, 332, 340, 349, 355, 382, 440, 441, 451]}, "(0, 0, ζ)": {"ζ = 0": [0, 0, 0, 64, 64, 67, 146, 177, 177, 193, 193, 246, 253, 270, 326, 326, 345, 349, 349, 351, 359, 430, 430, 477], "ζ = 1/4*": [21, 21, 37, 66, 66, 74, 141, 172, 172, 193, 193, 243, 250, 273, 328, 328, 334, 343, 349, 349, 377, 431, 431, 476], "ζ = 1/2*": [37, 37, 50, 75, 75, 105, 130, 160, 160, 194, 194, 232, 243, 281, 319, 330, 330, 339, 352, 352, 394, 434, 434, 472], "ζ = 3/4*": [45, 45, 52, 88, 88, 118, 143, 146, 146, 194, 194, 210, 237, 291, 312, 332, 332, 333, 355, 355, 406, 437, 437, 469], "ζ = 1": [47, 47, 52, 97, 97, 112, 138, 138, 175, 183, 194, 194, 235, 296, 309, 330, 332, 332, 356, 356, 410, 438, 438, 467]}}, "density_of_states": {"bin_width_cm-1": 25, "percent_of_modes": [0, 7, 7, 6, 6, 5, 5, 10, 1, 7, 4, 2, 5, 13, 6, 4, 0, 8, 4, 0]}, "mean_frequency_cm-1": 240, "mean_frequency_by_element_cm-1": {"Ag": 68, "Mg": 256, "Al": 334, "S": 251}, "debye_temperature_of_the_mean_frequency_K": 460, "widest_gap_cm-1": 20, "branch_groups": [{"branches": 21, "range_cm-1": [0, 410], "kinetic_energy_percent": {"S": 52, "Mg": 28, "Ag": 14}}, {"branches": 3, "range_cm-1": [430, 478], "kinetic_energy_percent": {"Al": 60, "S": 39}}], "zero_point_energy_meV_per_atom": 44.6, "vibrational_free_energy_meV_per_atom": {"50 K": 44, "100 K": 41, "200 K": 25, "298 K": 1, "600 K": -115, "1000 K": -327}, "vibrational_entropy_J_per_K_mol_atoms": {"50 K": 3.5, "100 K": 9.2, "200 K": 19.9, "298 K": 28.1, "600 K": 44.3, "1000 K": 56.8}, "isochoric_heat_capacity_J_per_K_mol_atoms": {"50 K": 5.6, "100 K": 11.6, "200 K": 19.0, "298 K": 21.8, "600 K": 24.1, "1000 K": 24.6}, "isochoric_specific_heat_at_298_K_J_per_g_K": 0.56, "mean_on_site_force_constant_N_per_m": {"Ag": 44, "Mg": 110, "Al": 210, "S": 143}, "rms_displacement_along_one_axis_at_298_K_Å": {"Ag": 0.157, "Mg": 0.114, "Al": 0.098, "S": 0.106}, "rms_displacement_along_one_axis_at_0_K_Å": {"Ag": 0.054, "Mg": 0.06, "Al": 0.052, "S": 0.054}, "rms_displacement_by_axis_at_298_K_Å": {"Ag": {"c": 0.172, "perpendicular to c": 0.149}, "Mg": {"c": 0.117, "perpendicular to c": 0.112}, "Al": {"c": 0.096, "perpendicular to c": 0.099}, "S": {"c": 0.109, "perpendicular to c": 0.105}}}, "ground_state": {"method": "r²SCAN", "program": "dft", "energy_above_hull_meV_per_atom": 9, "magnetic_order": "none"}, "notes_on_the_results": {"notes": ["The zone's boundary is listed only where a wave doubles the cell. The softest mode there has 88% of its kinetic energy on Ag, and moves the atoms mostly along c. Ag moves furthest."]}, "run_times": {"this_property": ["r²SCAN single point, 11 runs (8 atoms, 128 k-points): 13 to 31 s each on 4 vCPUs, summing to 3.1 min.", "r²SCAN single point, 24 runs (16 atoms, 64 k-points): 8 to 18 s each on 16 vCPUs (AMD EPYC), summing to 4.5 min.", "r²SCAN DFPT permittivity and Born charges with their ground state (8 atoms, 75 k-points, further k-points of its own for the field's response): 29 s on 4 vCPUs (Intel Xeon Platinum 8259CL).", "phonopy, phonon spectrum and thermal properties from given force constants (8 atoms): 2 s on 4 vCPUs (AMD EPYC).", "phonopy, phonon density of states from given force constants (8 atoms): 1 s on 4 vCPUs (AMD EPYC).", "phonopy, phonon dispersion from given force constants (8 atoms): 1 s on 4 vCPUs (AMD EPYC).", "Together these used 86 vCPU-minutes."]}}